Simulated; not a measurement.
{"formula": "CsVP2S7", "space_group": "C2", "property": "effective masses", "method": {"name": "r²SCAN without spin–orbit coupling or phonons, as the bare bands' conductivity masses, averaged over each edge's carriers at 300 K", "program": "The DFT code and BoltzTraP2 26.3.1", "known_error": "We have no test on magnets or on bands as narrow as its electrons' and holes', whose masses depend strongly on the functional, and whose real carriers often hop as small polarons."}, "notes": ["A carrier's mass is the harmonic mean over directions.", "The distance to the next band is the least at one k-point, among the states within 0.1 eV of the edge.", "The moments are held in their order, which a real crystal may have lost at 300 K. Another order, even of nearly the same energy, can halve or double a heavy mass.", "Values are capped at 50 mₑ. A heavier mass is only rough, and the interpolation's noise can make it far too light.", "The remaining notes are on the crystal's structure and ground state.", "r²SCAN can choose the wrong magnetic order, or give one to a crystal that really has none."], "caution": "Some of these results are doubtful; see the notes after them.", "structure": {"cell": {"a": 8.649, "b": 9.667, "c": 6.937, "beta": 97.58}, "sites": [["Cs", "2a", 0, 0, 0], ["V", "2b", 0, 0.6051, 0.5], ["P", "4c", 0.1977, 0.2492, 0.5785], ["S", "2b", 0, 0.1166, 0.5], ["S", "4c", 0.132, 0.4215, 0.7095], ["S", "4c", 0.1614, 0.6317, 0.2326], ["S", "4c", 0.1895, 0.7666, 0.6596]], "relaxed_in": "r²SCAN", "starting_structure": "a measured one from the Crystallography Open Database"}, "values": {"electron_mass_mₑ": 9.8, "electron_masses_by_direction_mₑ": {"at 4° from a": 4.1, "along b": 21, "at 4° from the normal to the ab plane": "over 50"}, "electron_density_of_states_mass_mₑ": 8.2, "effective_density_of_conduction_states_at_300_K_per_cm3": 5.9e+20, "distance_to_the_next_conduction_band_of_its_spin_eV": 1.02, "hole_mass_mₑ": 7.8, "hole_masses_by_direction_mₑ": {"at 26° from the normal to the bc plane": 6.2, "along b": 7.9, "at 26° from c": 10}, "hole_density_of_states_mass_mₑ": 4.7, "effective_density_of_valence_states_at_300_K_per_cm3": 2.6e+20, "distance_to_the_next_valence_band_of_its_spin_eV": 0.17}, "ground_state": {"method": "r²SCAN", "program": "dft", "energy_above_hull_meV_per_atom": 0, "magnetic_order": "antiferromagnetic"}, "notes_on_the_results": {"notes": ["Electrons: 4.06 mₑ at 4° from a, 21.4 along b and 78 at 4° from the normal to the ab plane, with a harmonic mean of 9.80. Their density-of-states mass, with all bands and valleys, is 8.19 mₑ. At the edge's own wavevector, the next band of its spin lies 1.11 eV higher. Among the states within 0.1 eV of the edge, that vertical distance falls to about 1.02 eV.", "The gap of these bands, 0.87 eV, is well under HSE06's, 2.46, but HSE06 can overstate the gaps of such compounds, so either may be the nearer.", "The magnetic cell is twice as large as the crystal's primitive cell. That folds the bands, so the next band can be the same one, brought from another wavevector.", "The remaining notes are on the crystal's structure and ground state.", "Its volume ends 5% larger than in the measured structure from which it began, which is beyond the usual error.", "Without a U, the gap in r²SCAN of a compound with moments on an open d shell can be several times too narrow."]}, "run_times": {"this_property": ["r²SCAN single point with band energies, 4 runs (22 atoms, 72 k-points, spin-polarised): from 35 s (bands at 32 k-points) to 3.2 min (bands at 320 k-points) on 16 vCPUs (AMD EPYC), summing to 7.4 min.", "BoltzTraP2, band interpolation and Boltzmann transport (22 atoms, 6 bands, 194 irreducible k-points): 3 s on 4 vCPUs (Intel Xeon).", "Together these used 2.0 vCPU-hours."]}}